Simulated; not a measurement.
{"formula": "Mn2O3", "space_group": "Pbca", "property": "Bader charges", "method": {"name": "r²SCAN+U (U = 1.7 eV on Mn), with Bader's analysis of the density", "program": "our DFT code", "known_error": "In our tests on over 100 crystals, our DFT code's and VASP's mean charges of an element differed by 0.01 e in the median, and by about 0.3 e at most, in perchlorates, where our DFT code's match a calculation with all the electrons."}, "notes": ["Sites are numbered by element in the order of the structure's list, and are given only where an element's atoms differ by 0.05 e or more.", "A Bader charge is not an oxidation state: in a salt it's usually smaller, and in an alloy it also counts how the atoms share the space.", "Our own script averages the atoms' charges, and gives any maximum of the density on a bond between two like atoms of a non-metal or metalloid to those atoms.", "The remaining notes are on the crystal's structure and ground state.", "In our tests on oxides, the gap in r²SCAN with a U missed measured ones by 0.5 eV on average, and was about as often too wide as too narrow.", "r²SCAN+U can choose the wrong magnetic order, or give one to a crystal that really has none."], "values": {"mean_charges_e": {"Mn": 1.83, "O": -1.22}, "charges_of_unlike_sites_e": {"Mn1": 1.87, "Mn2": 1.87, "Mn3": 1.82, "Mn4": 1.82, "Mn5": 1.82}, "mean_basin_volumes_Å3": {"Mn": 8.4, "O": 12.1}}, "structure": {"cell": {"a": 9.476, "b": 9.482, "c": 9.443}, "sites": [["Mn", "4a", 0, 0, 0], ["Mn", "4b", 0, 0, 0.5], ["Mn", "8c", 0.0091, 0.2472, 0.2157], ["Mn", "8c", 0.2133, 0.0012, 0.7546], ["Mn", "8c", 0.243, 0.7145, 0.0075], ["O", "8c", 0.0781, 0.6261, 0.1491], ["O", "8c", 0.0859, 0.1281, 0.8592], ["O", "8c", 0.1207, 0.646, 0.4204], ["O", "8c", 0.1373, 0.1482, 0.5911], ["O", "8c", 0.1424, 0.5823, 0.8782], ["O", "8c", 0.1533, 0.0866, 0.1367]], "relaxed_in": "r²SCAN+U (U = 1.7 eV on Mn)", "starting_structure": "a measured one from the Crystallography Open Database"}, "ground_state": {"method": "r²SCAN+U", "program": "our DFT code", "energy_above_hull_meV_per_atom": 0, "magnetic_order": "ferromagnetic"}, "notes_on_the_results": {"notes": ["The remaining notes are on the crystal's structure and ground state.", "The gap depends on the magnetic order: on the k-points of the final runs in r²SCAN+U, an order with opposed spins at +9.7 meV per Mn has a gap about 0.4 eV wider than the given order's."]}, "run_times": {"this_property": ["Our DFT code, r²SCAN+U single point with Bader charges (80 atoms, 54 k-points, spin-polarised): 7.4 min on 16 vCPUs (AMD EPYC)."]}}